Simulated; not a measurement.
{"formula": "PtCu3", "space_group": "Pm-3m", "property": "phonon-limited electrical resistivity", "method": {"name": "Harmonic phonons and their coupling to the electrons by linear response in r²SCAN, without spin–orbit coupling, and then the Boltzmann equation, whose result our own script scales to the converged plasma energy", "program": "dft", "known_error": "In our tests it gave 0.35 to 1.6 times the measured resistivities of 37 compounds, and typically 0.85 times."}, "notes": ["The mesh of phonons stands for a supercell 13 Å wide. The electrons' smearing of 0.4 eV, with which the phonons were calculated, can hide a weak charge-density wave. For the sums over the Fermi surface, the phonons and their coupling were interpolated onto a much denser mesh.", "The wire is a square one along an edge of the cubic cell, whose walls scatter every electron diffusely. Wires in other directions may differ: in our two tests on cubic metals, they gave up to 7% more in NiAl, and about twice as much in ReO₃.", "Spin–orbit coupling is left out, which may matter with Pt.", "In our tests on 20 superconductors, λ in r²SCAN was typically 1.5 times the value inferred from experiment."], "structure": {"cell": {"a": 3.684}, "sites": [["Pt", "1a", 0, 0, 0], ["Cu", "3c", 0, 0.5, 0.5]], "relaxed_in": "r²SCAN", "starting_structure": "a calculated one from the Materials Project"}, "values": {"resistivity_300K_microohm_cm": 3.2, "resistivity_rise_300K_percent_per_K": 0.36, "resistivity_77K_microohm_cm": 0.51, "resistivity_of_8nm_wire_along_best_of_three_axes_300K_microohm_cm": 13, "current_weighted_mean_free_path_300K_nm": 31, "drude_lifetime_300K_fs": 33, "electronic_thermal_conductivity_by_wiedemann_franz_300K_W_per_m_K": 230, "plasma_energy_eV": 6.8, "root_mean_square_fermi_speed_1e6_m_per_s": 0.74, "states_of_both_spins_at_fermi_level_per_eV_per_atom": 0.41, "electron_phonon_coupling_lambda": 0.13, "transport_electron_phonon_coupling": 0.14, "phonon_energy_below_which_half_of_the_transport_coupling_lies_meV": 16, "phonon_energy_below_which_half_of_the_resistivity_at_77K_lies_meV": 14}, "measured": ["Measured: resistivity 2.7 μΩ cm (298 K, ordered, phonon part only)."], "ground_state": {"method": "r²SCAN", "program": "dft", "energy_above_hull_meV_per_atom": 0, "magnetic_order": "none"}, "notes_on_the_results": {"notes": ["In μΩ cm, the resistivity is 1207 times the transport coupling, λ_tr, over the square of the plasma energy in eV, times 0.96 for how fully 300 K excites the phonons, and times 0.92 for the rest: the current favours the states that scatter least, and the bands change within kT of the Fermi level. The rise with temperature and the value at 77 K are by Ziman's formula, which at 77 K lay 10 to 80% above the full Boltzmann equation in our tests.", "The mean free path isn't scaled to the converged plasma energy, and its convergence with the mesh for the Fermi surface wasn't checked. With an eighth of the points on the mesh for the Fermi surface, the resistivity comes out 6% lower, and the wire's differs by 22%. That is usually mostly the coarser mesh's own error, and no error bar. The full mesh's density of states is within 3% of the converged one. The phonons' own mesh wasn't refined."]}, "run_times": {"this_property": ["r²SCAN single point (4 atoms, 256 k-points): 3 s on 4 vCPUs (Intel Xeon 6975P-C).", "r²SCAN relaxation, 2 runs (4 atoms): 8 s (4,394 k-points, 2 steps) and 9 s (686 k-points, 4 steps) on 4 vCPUs.", "r²SCAN DFPT electron–phonon coupling with its ground state, Boltzmann resistivity and Eliashberg equations (4 atoms, 864 k-points, 32-point q-mesh, 16,384-point fine k- and q-mesh): 22 min on 16 vCPUs (AMD EPYC).", "Together these used 6.0 vCPU-hours."]}}